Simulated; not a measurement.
{"property": "XPS core-level shifts at a defect", "host": "zinc-blende GaP", "formula": "GaP", "space_group": "F-43m", "defect": "Mg on a site of Ga next to a vacancy of P", "symbol": "Mg_Ga–v_P(-2)", "charge": -2, "series": ["Core-level shifts of Mg in zinc-blende GaP", "Core-level shifts of the host's atoms around a guest on a site of Ga next to a vacancy of P in zinc-blende GaP"], "method": "Every value is calculated by DFT, and not measured, in the plane-wave PAW program VASP 6.6.1. The cell has 216 sites, on a lattice from r²SCAN in our DFT code, with one mean-value k-point, a cutoff of 410 eV, a finer grid for the density than usual and the PAW files Ga_GW, Mg_GW and P_GW. The Ga that gets a hole has Ga_d_GW instead, whose d shell is in the valence, both with the hole and without, but not in the relaxation or the table of atoms. The start is the lowest state of this charge in an earlier search of many sites, shapes and spins, in r²SCAN and HSE06. Its relaxation is in the meta-GGA r²SCAN, as a closed shell. That state's bonds, charges and core levels are used to choose at most three atoms, within 5.5 Å of the defect. On that structure, r²SCAN, the screened hybrid HSE06 and the GGA PBEsol give each one's binding energy as the difference of two total energies (ΔSCF), without and with a whole core hole. Its electron leaves the cell, the valence electrons relax, and the atoms and the other core electrons are held. The hole has no spin, and there is no spin–orbit coupling. Such an energy holds a constant of the PAW file, so only its shift is given, from a reference in the same supercell. Our own code aligns each cell with the perfect one by its far atoms' core levels, and takes out the potential of a charged defect's images, as Kumagai and Oba's point charges (Phys. Rev. B 89, 195205) in the crystal's calculated static permittivity. Bader charges are from critic2, with the smooth valence density summed in the whole density's basins, so they can differ from all-electron ones. The warm-ups start from neutral atoms' density, which in a charged cell draws a harmless warning from VASP's mixer (BRMIX).", "definitions": "A positive shift is to a higher binding energy. It's that between two peaks of one sample, with one Fermi level, in the limit of few defects. A defect that moves the Fermi level also moves all the peaks together, which isn't counted. A charged defect's own potential is counted, with no screening by free carriers or by a nearby defect of the other sign. The initial-state part is from the Kohn–Sham core level in the ground state, and the screening part is the rest, which is negative where the electrons screen the hole better than at the reference. The final state is the one that an SCF with a closed shell reached, and there are no satellites, widths or intensities. Few atoms lie beside a dilute defect, so a shift doesn't show that its peak could be seen. A small v is a vacancy.", "lab_check": "This method missed its lab check, whose mark was a mean miss of 25%. On 36 shifts of a host's atom with one or two known bonds changed, r²SCAN's mean miss was 0.63 eV, or 56% of the measured shifts' mean size (59% in HSE06 and 52% in PBEsol). Of the 34 that were measured at 0.3 eV or more, it gave 33 the right sign and 1 almost no shift, but it gave the smaller shift of Si–H in silicon the wrong sign. All are lines of O, C, Si, Ge or As, so no metal's line was checked, and none was measured at a lone defect in a bulk crystal. They are of the same bond at a surface, at an interface or in a film, where its strain, screening and charge differ. Our shift was too large in 13 of the 14 where our defect was charged (mostly O–H), and too small in 15 of the 22 where it was neutral. On 6 shifts between two forms of a guest, mostly in heavily doped or implanted samples, r²SCAN's mean miss was 2.55 eV (89%), with every sign right. Most of that miss is from two shifts in SiO₂ between forms of opposite charge, which it made about 2.5 times too large.", "known_error": "In our tests in r²SCAN, a cell about twice as large moved 35 shifts at 16 charged defects by a mean 0.02 eV (1.5% of their mean size) and at most 0.08, and 12 shifts at 6 neutral ones by a mean 0.04 eV (6%) and at most 0.15, at a deep defect in silicon. A cutoff of 600 eV with harder PAW files for the light elements moved 20 shifts by a mean 0.01 eV (0.7%). Like atoms' core levels in the perfect cells differ by up to 0.04 eV, and mostly by under 0.01, so a shift of under 0.1 eV means little. Searching 61 defects again, with three times the random moves, found a lower state at 7 of their 183 stable charges (4%).", "notes": ["With one k-point, atoms that should be alike beside a deep defect in silicon can differ in their places and shifts, and the most shifted of them is the one given. This host has shown the same error.", "In our test on one pair of gas molecules, the frozen core of this PAW file for Mg made the Mg 2p shift 13% larger than all-electron ΔSCF's in PySCF.", "In our tests on a few gas molecules, the frozen core of this PAW file for P made P 2p shifts about 8% larger than all-electron ΔSCF's in PySCF."], "lines": [{"line": "Mg 2p", "atom": "Mg1", "which": "the defect's own Mg", "neighbours_in_r²SCAN": "3 P at 2.52 to 2.62 Å and 1 Ga at 2.87 Å", "Bader_charge_in_r²SCAN_e": 1.54, "against": "the line of Mg_Ga(-1) in the same crystal", "shift_eV": {"r²SCAN": 0.5, "HSE06": 0.51, "PBEsol": 0.47}, "agreement_between_methods": "The three methods agree on the sign. They span 0.04 eV, or 8% of their mean size.", "parts_in_r²SCAN_eV": {"initial_state": 0.67, "screening": -0.17}, "alignment_and_images_included_in_r²SCAN_eV": -0.25, "reference_sites_in_r²SCAN": [{"neighbours": "4 P at 2.46 Å", "Bader_charge_e": 1.55}]}, {"line": "Ga 2p", "atom": "Ga2", "which": "the Ga whose bonds the defect changes most, or one of several such, which is on or near a site of its own, 2.0 Å from the nearest part of the defect", "neighbours_in_r²SCAN": "3 P at 2.43 to 2.52 Å and 1 Mg at 2.87 Å", "Bader_charge_in_r²SCAN_e": 0.15, "against": "the line of Ga in the perfect crystal", "shift_eV": {"r²SCAN": -1.42, "HSE06": -1.43, "PBEsol": -1.31}, "agreement_between_methods": "The three methods agree on the sign. They span 0.12 eV, or 9% of their mean size.", "parts_in_r²SCAN_eV": {"initial_state": -1.36, "screening": -0.06}, "alignment_and_images_included_in_r²SCAN_eV": -0.46, "reference_sites_in_r²SCAN": [{"neighbours": "4 P at 2.36 Å", "Bader_charge_e": 0.8}]}, {"line": "P 2p", "atom": "P5", "which": "the P whose bonds the defect changes most, or one of several such, which is on or near a site of its own, 2.5 Å from the nearest part of the defect", "neighbours_in_r²SCAN": "3 Ga at 2.32 to 2.34 Å and 1 Mg at 2.52 Å", "Bader_charge_in_r²SCAN_e": -1.02, "against": "the line of P in the perfect crystal", "shift_eV": {"r²SCAN": -1.07, "HSE06": -1.08, "PBEsol": -0.99}, "agreement_between_methods": "The three methods agree on the sign. They span 0.09 eV, or 9% of their mean size.", "parts_in_r²SCAN_eV": {"initial_state": -1.11, "screening": 0.04}, "alignment_and_images_included_in_r²SCAN_eV": -0.46, "reference_sites_in_r²SCAN": [{"neighbours": "4 Ga at 2.36 Å", "Bader_charge_e": -0.8}]}], "structure_in_r²SCAN": {"shape": "One Mg lies 0.58 Å from a 4-fold site of Ga, with 3 P at 2.52 to 2.62 Å and 1 Ga at 2.87 Å. A 4-fold site of P is empty, 1.82 Å from the Mg. Of the host's other atoms, these have drawn together: Ga–Ga from 3.86 to 2.82 Å.", "largest_force_eV_per_Å": 0.03, "triplet_above_the_closed_shell_at_this_structure_and_k_point_eV": 0.8, "references": {"Mg_Ga(-1)": "One Mg lies on a 4-fold site of Ga, with 4 P at 2.46 Å."}, "primitive_cell_Å": ["2.7260 -2.7260 0.0000", "-2.7260 0.0000 -2.7260", "2.7260 2.7260 0.0000"], "supercell_matrix": [[-3, -6, -3], [-3, 0, 3], [-3, 0, -3]], "nearest_image_Å": 16.4}, "run_times": ["r²SCAN relaxation in VASP, with core levels and a triplet's single point, 2 runs (215 to 216 atoms): 1,095 to 1,134 s each on 16 vCPUs (AMD EPYC, Intel Xeon).", "r²SCAN relaxation of the perfect cell in VASP, with core levels (216 atoms): 505 s on 16 vCPUs (AMD EPYC).", "r²SCAN single point in VASP, and its Bader charges in critic2, 3 runs (215 to 216 atoms): 801 to 1,015 s each on 16 vCPUs (AMD EPYC).", "r²SCAN single points without a core hole and with each, in VASP, from a semilocal warm-up, 5 runs (215 to 216 atoms): 912 to 1,418 s each on 16 vCPUs (AMD EPYC, Intel Xeon).", "HSE06 single point without a core hole, in VASP, from a semilocal warm-up, 5 runs (215 to 216 atoms): 2,041 to 2,237 s each on 16 vCPUs (AMD EPYC, Intel Xeon).", "HSE06 single point with a core hole, in VASP, from a semilocal warm-up, 6 runs (215 to 216 atoms): 1,466 to 2,580 s each on 16 vCPUs (AMD EPYC, Intel Xeon).", "PBEsol single points without a core hole and with each, in VASP, from a semilocal warm-up, 5 runs (215 to 216 atoms): 366 to 630 s each on 16 vCPUs (AMD EPYC).", "PBEsol single point without a core hole, in VASP, from a semilocal warm-up (216 atoms): 176 s on 16 vCPUs (Intel Xeon)."]}